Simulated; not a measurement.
{"formula": "HfTa4Mo5", "space_group": "P4/mmm", "property": "electric field gradients and quadrupole couplings", "method": {"name": "r²SCAN", "program": "dft", "known_error": "In our tests on 74 crystals, 83 quadrupole couplings of various elements lay typically 10% from the measured ones, and within 25% four times in five, though small ones can be far off."}, "notes": ["The gradients are for atoms at rest. Vzz is the tensor's principal value of largest size. A coupling is the size of eQVzz/h, for the isotope's tabulated quadrupole moment Q (Stone, IAEA, INDC(NDS)-0833, 2021). A site's number counts its element's sites in the structure's order.", "Spin–orbit coupling is left out, which can move the gradients at and beside Hf and Ta. In our tests it moved some heavy elements' by next to nothing, and Bi's in Bi₂Se₃ by over half."], "caution": "Some of these results are doubtful; see the notes after them.", "structure": {"cell": {"a": 3.228, "c": 16.241}, "sites": [["Hf", "1a", 0, 0, 0], ["Ta", "2g", 0, 0, 0.2031], ["Ta", "2g", 0, 0, 0.4014], ["Mo", "1d", 0.5, 0.5, 0.5], ["Mo", "2h", 0.5, 0.5, 0.107], ["Mo", "2h", 0.5, 0.5, 0.3026]], "relaxed_in": "r²SCAN", "starting_structure": "a calculated one from the Alexandria database"}, "values": {"sites": {"Hf": {"Vzz_1e21_V_per_m2": -2.24, "asymmetry": 0.0, "Vzz_axis": "along c", "isotope": "177Hf", "quadrupole_coupling_size_MHz": 183, "highest_NQR_line_MHz": 39.1}, "Ta1": {"Vzz_1e21_V_per_m2": null}, "Ta2": {"Vzz_1e21_V_per_m2": null}, "Mo1": {"Vzz_1e21_V_per_m2": null}, "Mo2": {"Vzz_1e21_V_per_m2": 1.65, "asymmetry": 0.0, "isotope": "95Mo", "quadrupole_coupling_size_MHz": 0.878, "highest_NQR_line_MHz": 0.263}, "Mo3": {"Vzz_1e21_V_per_m2": -0.96, "asymmetry": 0.0, "isotope": "95Mo", "quadrupole_coupling_size_MHz": 0.513, "highest_NQR_line_MHz": 0.154}}}, "ground_state": {"method": "r²SCAN", "program": "dft", "energy_above_hull_meV_per_atom": 41, "magnetic_order": "none"}, "notes_on_the_results": {"notes": ["In 10²¹ V/m², Vzz comes out as +0.9 (asymmetry 0.00) at Ta1, −0.98 (asymmetry 0.00) at Ta2 and −0.17 (asymmetry 0.00) at Mo1. That isn't given as a value, since it changes much with the k-points.", "At Hf, a coarser mesh of k-points changes the gradient by 18%.", "At Mo2 and Mo3, a coarser mesh of k-points may change the gradient by up to a quarter, or by 0.04 × 10²¹ V/m² where it is small."]}, "run_times": {"this_property": ["r²SCAN single point with electric field gradients, 2 runs (10 atoms): 13 s (1,176 k-points) and 20 s (2,352 k-points) on 16 vCPUs (AMD EPYC)."]}}